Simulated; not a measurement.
{"formula": "CrMoO4", "space_group": "C2/c", "property": "band gap", "method": {"name": "HSE06, without phonons or spin–orbit coupling", "program": "dft", "known_error": "In our tests on 44 magnetic insulators of 3d metals, HSE06 missed the measured gap, mostly an edge of absorption, by 0.7 eV on average, and was usually too wide."}, "notes": ["The least direct gap is taken within one spin.", "HSE06's band edges were sought on its k-mesh, at points where the ground state's bands lie at or near their edges, and where its own levels pointed to a narrower gap. So a place that symmetry doesn't fix is usually taken from those bands, and is only rough.", "Coordinates of k are in the reciprocal axes of the conventional cell.", "The remaining notes are on the crystal's structure and ground state.", "r²SCAN+U can choose the wrong magnetic order, or give one to a crystal that really has none."], "caution": "Some of these results are doubtful; see the notes after them.", "structure": {"cell": {"a": 10.797, "b": 6.127, "c": 4.75, "beta": 113.35}, "sites": [["Cr", "4c", 0.25, 0.25, 0], ["Mo", "4e", 0, 0.1855, 0.25], ["O", "8f", 0.1048, 0.0956, 0.6562], ["O", "8f", 0.1206, 0.3511, 0.1868]], "relaxed_in": "r²SCAN+U (U = 1 eV on Cr and 2.7 eV on Mo)", "starting_structure": "a calculated one from the Open Quantum Materials Database"}, "values": {"band_gap_eV": 1.97, "gap_type": "indirect", "valence_top_at": "zone-boundary point k = (1, 0, 0)", "conduction_bottom_at": "near k = (0, 0.51, 0)", "least_direct_gap_eV": 2.17, "least_direct_gap_at": "zone-boundary point k = (1, 0, 0)", "sizes_of_the_largest_moments_within_atomic_spheres_μB": {"Cr": 3.06}}, "ground_state": {"method": "r²SCAN+U", "program": "dft", "energy_above_hull_meV_per_atom": 211, "band_gap_eV": 0.95, "magnetic_order": "ferromagnetic"}, "notes_on_the_results": {"notes": ["Both edges belong to the majority spin.", "HSE06 can hold up moments and open a false gap in a compound of a 4d or 5d metal that is really a metal, as many ruthenates and molybdates are.", "The remaining notes are on the crystal's structure and ground state.", "The crystal lies 211 meV per atom above another structure of this formula, one from the Materials Project in space group Cmmm."]}, "run_times": {"this_property": ["HSE06 single point with band energies (12 atoms, 60 k-points, bands at 9 k-points, spin-polarised): 33 s on 16 vCPUs (AMD EPYC)."]}}